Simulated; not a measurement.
{"formula": "RbKPtSe2", "space_group": "Imm2", "property": "effective masses", "method": {"name": "r²SCAN+rVV10 without spin–orbit coupling or phonons, as the bare bands' conductivity masses, averaged over each edge's carriers at 300 K", "program": "The DFT code and BoltzTraP2 26.3.1", "known_error": "In our tests against HSE06 with spin–orbit coupling, r²SCAN's mean masses were 8% off for the electrons of 12 semiconductors and 13% off for the holes of nine, which were mostly too light."}, "notes": ["A carrier's mass is the harmonic mean over directions.", "The distance to the next band is the least at one k-point, among the states within 0.1 eV of the edge.", "Spin–orbit coupling on its heavy atoms can change the masses markedly.", "Coordinates of k are in the reciprocal axes of the conventional cell.", "The remaining notes are on the crystal's structure and ground state.", "The gap in r²SCAN+rVV10 is typically 20 to 30% too narrow, by our tests."], "caution": "Some of these results are doubtful; see the notes after them.", "structure": {"cell": {"a": 3.765, "b": 7.461, "c": 9.84}, "sites": [["Rb", "2a", 0, 0, 0], ["K", "2a", 0, 0, 0.3963], ["Pt", "2b", 0, 0.5, 0.1952], ["Se", "4d", 0, 0.2182, 0.6956]], "relaxed_in": "r²SCAN+rVV10", "starting_structure": "a calculated one from the Open Quantum Materials Database"}, "values": {"electron_mass_mₑ": 0.61, "electron_masses_by_direction_mₑ": {"along a": 0.34, "along b": 0.52, "along c": 12}, "electron_density_of_states_mass_mₑ": 2.5, "effective_density_of_conduction_states_at_300_K_per_cm3": 9.7e+19, "conduction_bottom_at": "near k = (0.26, 0.5, 0)", "distance_to_the_next_conduction_band_eV": 2.15, "hole_mass_mₑ": 1.6, "hole_masses_by_direction_mₑ": {"along a": 0.82, "along b": 1.5, "along c": 36}, "hole_density_of_states_mass_mₑ": 3.7, "effective_density_of_valence_states_at_300_K_per_cm3": 1.8e+20, "valence_top_at": "Γ", "distance_to_the_next_valence_band_eV": 0.63}, "ground_state": {"method": "r²SCAN+rVV10", "program": "dft", "energy_above_hull_meV_per_atom": 6, "magnetic_order": "none"}, "notes_on_the_results": {"notes": ["HSE06 puts the valence top near k = (0.47, 0, 0), so the holes' masses may differ from these."]}, "run_times": {"this_property": ["r²SCAN+rVV10 single point with band energies (5 atoms, 72 k-points, bands at 78 k-points): 14 s on 4 vCPUs (Intel Xeon).", "r²SCAN+rVV10 single point with band energies, 4 runs (5 atoms, 72 k-points): from 5 s (bands at 292 k-points) to 11 s (bands at 255 k-points) on 16 vCPUs, summing to 31 s.", "BoltzTraP2, band interpolation and Boltzmann transport (5 atoms, 2 bands, 585 irreducible k-points): 7 s on 4 vCPUs (AMD EPYC).", "Together these used 9.7 vCPU-minutes."]}}